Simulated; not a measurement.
{"formula": "NiPd2Zn5", "space_group": "I4/mmm", "property": "electric field gradients and quadrupole couplings", "method": {"name": "r²SCAN", "program": "dft", "known_error": "In our tests on 74 crystals, 83 quadrupole couplings of various elements lay typically 10% from the measured ones, and within 25% four times in five, though small ones can be far off."}, "caution": "Some of these results are doubtful; see the notes after them.", "structure": {"cell": {"a": 4.276, "c": 11.651}, "sites": [["Ni", "2a", 0, 0, 0], ["Pd", "4e", 0, 0, 0.2495], ["Zn", "2b", 0, 0, 0.5], ["Zn", "8g", 0, 0.5, 0.12]], "relaxed_in": "r²SCAN", "starting_structure": "a calculated one from the Alexandria database"}, "values": {"sites": null}, "ground_state": {"method": "r²SCAN", "program": "dft", "energy_above_hull_meV_per_atom": 62, "magnetic_order": "none"}, "notes_on_the_results": {"notes": ["The gradients are for atoms at rest. Vzz is the tensor's principal value of largest size, in 10²¹ V/m², and η its asymmetry. C_Q is the size of eQVzz/h, for ⁶⁷Zn, which has spin 5/2 and Q = +122 mb (Stone, IAEA, INDC(NDS)-0833, 2021). A site's number counts its element's sites in the structure's order. None is given as a value, since a gradient at Zn didn't settle.", "The gradient at Zn1 didn't settle, since its Vzz of about −0.13 changes by 0.14 on a coarser mesh of k-points.", "At Zn2, Vzz = +1.53 at right angles to c and η = 0.50, so ⁶⁷Zn has C_Q = 4.52 MHz and its highest NQR line at 1.30 MHz.", "Vzz at other sites: Ni −1.57, Pd +1.09.", "At another element's site that isn't called unsure, a coarser mesh of k-points may change the gradient by up to a quarter, or by 0.04 × 10²¹ V/m² where it is small.", "The remaining notes are on the crystal's structure and ground state.", "The crystal's relaxation moved far from the starting structure."]}, "run_times": {"this_property": ["r²SCAN single point with electric field gradients (8 atoms, 4,000 k-points): 18 s on 16 vCPUs (Intel Xeon).", "r²SCAN single point with electric field gradients (8 atoms, 1,728 k-points): 53 s on 4 vCPUs (Intel Xeon).", "Together these used 8.3 vCPU-minutes."]}}